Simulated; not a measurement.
{"formula": "C12H10N2O7S2Zn2", "space_group": "P-1", "property": "band gap", "method": {"name": "HSE06, without phonons or spin–orbit coupling, but for the values that name the coupling", "program": "dft", "known_error": "In our tests on 150 semiconductors to which it gave 1 to 4 eV, HSE06 missed the measured gap by 0.3 eV on average, and was up to about 1 eV too narrow in ionic ones."}, "notes": ["Coordinates of k are in the reciprocal axes of the conventional cell."], "values": {"band_gap_eV": 3.33, "gap_type": "direct", "valence_top_at": "zone-boundary point k = (0, 0.5, 0.5)", "conduction_bottom_at": "zone-boundary point k = (0, 0.5, 0.5)", "least_direct_gap_eV": 3.33, "band_gap_with_spin_orbit_eV": 3.33}, "structure": {"cell": {"a": 7.886, "b": 9.309, "c": 10.026, "alpha": 82.46, "beta": 82.1, "gamma": 76.29}, "sites": [["N", "2i", 0.1019, 0.0159, 0.2019], ["N", "2i", 0.3464, 0.7691, 0.1546], ["H", "2i", 0.0073, 0.348, 0.9266], ["H", "2i", 0.086, 0.8597, 0.67], ["H", "2i", 0.105, 0.2203, 0.4996], ["H", "2i", 0.157, 0.6447, 0.8389], ["H", "2i", 0.1593, 0.0465, 0.5364], ["H", "2i", 0.2397, 0.2068, 0.766], ["H", "2i", 0.3149, 0.4675, 0.995], ["H", "2i", 0.3611, 0.2695, 0.1883], ["H", "2i", 0.4731, 0.9836, 0.7251], ["H", "2i", 0.4893, 0.564, 0.2221], ["Zn", "2i", 0.1746, 0.8233, 0.3321], ["Zn", "2i", 0.2622, 0.4959, 0.5548], ["C", "2i", 0.0184, 0.8625, 0.7715], ["C", "2i", 0.0318, 0.2548, 0.0038], ["C", "2i", 0.0578, 0.7404, 0.8686], ["C", "2i", 0.1608, 0.1271, 0.9726], ["C", "2i", 0.1908, 0.0097, 0.0766], ["C", "2i", 0.2641, 0.1149, 0.8443], ["C", "2i", 0.3231, 0.8786, 0.0521], ["C", "2i", 0.3922, 0.9914, 0.8218], ["C", "2i", 0.4177, 0.368, 0.9852], ["C", "2i", 0.4247, 0.8701, 0.9248], ["C", "2i", 0.4428, 0.2589, 0.0921], ["C", "2i", 0.4733, 0.649, 0.1369], ["O", "2i", 0.0785, 0.1375, 0.5641], ["O", "2i", 0.0816, 0.4496, 0.6969], ["O", "2i", 0.165, 0.3508, 0.375], ["O", "2i", 0.1747, 0.6037, 0.3865], ["O", "2i", 0.2953, 0.8755, 0.4724], ["O", "2i", 0.3525, 0.6474, 0.6294], ["O", "2i", 0.4497, 0.3188, 0.5748], ["S", "2i", 0.1179, 0.4987, 0.2945], ["S", "2i", 0.4428, 0.763, 0.5435]], "relaxed_in": "r²SCAN+rVV10", "starting_structure": "a measured one from the Crystallography Open Database"}, "ground_state": {"method": "r²SCAN+rVV10", "program": "dft", "energy_above_hull_meV_per_atom": 222, "band_gap_eV": 2.36, "magnetic_order": "none"}, "notes_on_the_results": {"notes": ["The conduction bands are as low at the zone-boundary point k = (0.5, 0.5, 0), to within 0.01 eV.", "Spin–orbit coupling doesn't change the gap in r²SCAN on this structure, and so is taken not to change HSE06's.", "The remaining notes are on the crystal's structure and ground state.", "Its volume ends 5% smaller than in the measured structure from which it began. The calculation leaves out thermal and zero-point expansion."]}, "run_times": {"this_property": ["HSE06 single point with band energies (70 atoms, 18 k-points, bands at 8 k-points): 53 s on 32 vCPUs (AMD EPYC).", "r²SCAN single point, 2 runs (70 atoms): 11 s (18 k-points) and 22 s (60 k-points) on 16 vCPUs (AMD EPYC).", "r²SCAN single point with band energies, 2 runs (70 atoms, 18 k-points): 28 s (bands at 59 k-points) and 33 s (bands at 66 k-points) on 16 vCPUs (AMD EPYC).", "r²SCAN+SOC single point with band energies (70 atoms, 18 k-points, with a search for the band edges over many further k-points): 46 s on 16 vCPUs (AMD EPYC).", "Together these used 66 vCPU-minutes.", "Of these, the runs added for a study of the band edges with spin–orbit coupling (methods run: r²SCAN, r²SCAN+SOC) used 37 vCPU-minutes.", "A calculation may also rest on runs that weren't added for it."]}}